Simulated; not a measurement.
{"material": "amorphous Ti₀.₈Si₀.₂O₂ on 4H-SiC", "family": "amorphous insulators on GaN and silicon carbide", "design": {"channel": "4H-SiC", "host": "Ti", "guest": "Si", "share": 0.2, "nitrogen": 0}, "what": "one cell of amorphous Ti₀.₈Si₀.₂O₂", "formula": "Ti28O70Si7", "method": "Quenched from the melt with the learned potential PET-MAD, which also gave the vibrations, and relaxed with its cell in r²SCAN (our DFT code). The gap with vibrations is from one snapshot, so its difference from the gap at rest is noisy. A gap is at Γ. It passes over one filled level for every 20 anions, and up to as many empty ones that are spread over fewer than ten atoms. The number of empty levels that are passed over is 0 in r²SCAN, 0 in HSE06, and in dielectric-dependent PBE0 0 at rest and 2 in the snapshot. So those four gaps may not all end on the same level. With no empty level passed over in each, and the same filled ones, the gaps would be 3.66, 4.88, 6.08 and 5.66 eV. Our DFT code is version 0.2.0, and VASP is version 6.6.1, in our patched build r10. PET-MAD gives forces in two ways, as the gradient of its energy and by a quicker direct prediction, which needn't agree with it. This cell was quenched with the gradient, and the glasses in the method's own check against measurements with the direct forces. The optical permittivity is from r²SCAN in VASP.", "check_against_measurements": {"summary": "Barriers for holes were compared with 18 photoemission values from three groups, mostly of simple oxides on GaN. A change of insulator within one group's values was 0.63 eV off, against 1.03 eV for predicting no change, but among the metal oxides alone it was hardly better than predicting no change. Barriers for electrons failed the same check (1.6 eV off, no better than no change), and oxynitrides, the interface's own dipole and the other properties are unchecked.", "properties": {"barrier for holes": {"bar": "missed, with an error in a change of 0.63 eV, where 0.5 was allowed and predicting no change gives 1.03", "least_change_taken_as_resolved": "0.65 eV"}}, "failed": {"barrier for electrons": "an error in a change of 1.63 eV, against a bar of 0.50 and 1.60 for predicting no change"}}, "known_limit": "Against 12 measured cases on GaN and SiC, ten of this method's conduction edges were within about 0.8 eV, as often high as low. MgO's was about 3 eV too low, and that of an oxide of Al and Ti 1.5 eV too high. So a change in the barrier for electrons between insulators was no better than predicting none.", "caveats": ["By our own rule, a cell is partly crystallised if its cations' strongest Bragg peak is over half a perfect crystal's. Glassy ones have 0.15 to 0.4 of it, and some lie between.", "The hybrid's gaps of these glasses can miss those of real films by about 2 eV either way. Silica's is 9.9 eV against a measured 8.9 (Afanas'ev and Stesmans, 2000), and MgO's barriers on GaN are 2.3 eV for holes and 0.1 for electrons, against a measured 1.2 and 2.8 (Supardan and colleagues, 2019)."], "quench_ps": 13.8, "partly_crystallised": false, "density_g_cm3": 2.663, "optical_permittivity_zz": 3.403, "gap_ev": {"r2scan": 3.658, "hse06": 4.876, "dielectric_dependent_pbe0": 6.085, "dielectric_dependent_pbe0_with_vibrations": 5.89}, "cations": {"Si": {"anions_around": 4.0, "median_bond_angstrom": 1.625}, "Ti": {"anions_around": 4.571, "median_bond_angstrom": 1.838}}, "largest_force_left_ev_angstrom": 0.037, "structure_from_learned_potential": {"lattice_angstrom": [[11.885, 0.0, 0.0], [0.0, 11.885, 0.0], [0.0, 0.0, 11.885]], "sites_fractional": [["Si", 0.9639, 0.8103, 0.934], ["O", 0.1189, 0.9153, 0.3606], ["O", 0.5834, 0.1819, 0.9788], ["Ti", 0.3816, 0.4282, 0.3004], ["O", 0.5884, 0.1781, 0.7062], ["O", 0.118, 0.2628, 0.1565], ["O", 0.5401, 0.1898, 0.183], ["O", 0.9566, 0.323, 0.889], ["O", 0.1724, 0.0627, 0.9619], ["O", 0.482, 0.8104, 0.8462], ["O", 0.1197, 0.5106, 0.8194], ["O", 0.6896, 0.3406, 0.5631], ["O", 0.0233, 0.1188, 0.807], ["O", 0.9598, 0.1417, 0.02], ["Ti", 0.8078, 0.2769, 0.4885], ["Si", 0.1967, 0.5979, 0.7463], ["Ti", 0.5909, 0.3429, 0.6746], ["O", 0.1501, 0.9811, 0.6556], ["Si", 0.7569, 0.6419, 0.2385], ["Ti", 0.8973, 0.0251, 0.1027], ["O", 0.3485, 0.8007, 0.6271], ["Ti", 0.0846, 0.2814, 0.4981], ["Ti", 0.1263, 0.0043, 0.8236], ["O", 0.6569, 0.5628, 0.1921], ["O", 0.2834, 0.9338, 0.8149], ["O", 0.9441, 0.2693, 0.5576], ["O", 0.1342, 0.1441, 0.4564], ["Ti", 0.5264, 0.6523, 0.207], ["O", 0.2941, 0.5285, 0.6797], ["O", 0.4455, 0.3084, 0.6178], ["O", 0.0288, 0.7249, 0.4634], ["O", 0.2657, 0.7303, 0.3933], ["Ti", 0.6049, 0.0639, 0.1125], ["Ti", 0.5786, 0.8886, 0.7568], ["O", 0.8944, 0.7134, 0.6446], ["Ti", 0.3094, 0.9552, 0.6565], ["O", 0.6396, 0.0027, 0.8348], ["O", 0.999, 0.5213, 0.2532], ["O", 0.8139, 0.6017, 0.3555], ["Ti", 0.9215, 0.4964, 0.3859], ["Si", 0.804, 0.7219, 0.7472], ["O", 0.9644, 0.9914, 0.5007], ["Si", 0.9392, 0.1868, 0.8904], ["Ti", 0.6729, 0.4892, 0.8328], ["Ti", 0.4495, 0.1329, 0.3056], ["Ti", 0.8537, 0.0101, 0.399], ["O", 0.6914, 0.7922, 0.7119], ["Ti", 0.1087, 0.4015, 0.2187], ["O", 0.4672, 0.8026, 0.2221], ["O", 0.7436, 0.9054, 0.412], ["Ti", 0.0766, 0.4134, 0.9248], ["Ti", 0.3619, 0.8141, 0.4788], ["Ti", 0.4708, 0.1298, 0.6053], ["Ti", 0.1187, 0.9996, 0.4927], ["O", 0.8124, 0.1548, 0.854], ["O", 0.0884, 0.7219, 0.2066], ["O", 0.7494, 0.0396, 0.0797], ["O", 0.9325, 0.8929, 0.0385], ["O", 0.8348, 0.3721, 0.375], ["O", 0.1818, 0.3062, 0.9328], ["O", 0.4893, 0.1169, 0.4547], ["O", 0.5692, 0.4894, 0.7233], ["O", 0.3576, 0.025, 0.2411], ["O", 0.4569, 0.5685, 0.3059], ["O", 0.0574, 0.8776, 0.8598], ["O", 0.8557, 0.6648, 0.1482], ["O", 0.2899, 0.9508, 0.4927], ["O", 0.3874, 0.2711, 0.3132], ["Ti", 0.322, 0.4069, 0.5913], ["O", 0.9659, 0.531, 0.5309], ["O", 0.2551, 0.6869, 0.8323], ["O", 0.7801, 0.1394, 0.433], ["O", 0.0667, 0.4802, 0.0662], ["O", 0.7753, 0.5948, 0.7897], ["O", 0.6716, 0.7511, 0.2579], ["O", 0.3432, 0.4474, 0.4494], ["O", 0.312, 0.8384, 0.0348], ["O", 0.4883, 0.4037, 0.15], ["O", 0.6264, 0.5076, 0.9757], ["O", 0.4489, 0.3905, 0.9531], ["O", 0.5054, 0.9687, 0.0515], ["O", 0.2497, 0.4526, 0.2294], ["O", 0.5872, 0.0047, 0.2622], ["Ti", 0.1912, 0.1948, 0.035], ["Ti", 0.6631, 0.1554, 0.8448], ["O", 0.5119, 0.8314, 0.4434], ["O", 0.9081, 0.0226, 0.2547], ["O", 0.4904, 0.9744, 0.6572], ["O", 0.0131, 0.6931, 0.9814], ["Ti", 0.1238, 0.7668, 0.3504], ["O", 0.3312, 0.1133, 0.6503], ["Ti", 0.6137, 0.8726, 0.3404], ["Ti", 0.4708, 0.2707, 0.0533], ["Ti", 0.0036, 0.6302, 0.123], ["Si", 0.5052, 0.4862, 0.0363], ["O", 0.6831, 0.3346, 0.8101], ["O", 0.3416, 0.1987, 0.0612], ["O", 0.1895, 0.335, 0.5942], ["O", 0.8573, 0.79, 0.853], ["Si", 0.9991, 0.6562, 0.5782], ["O", 0.4595, 0.6092, 0.0715], ["O", 0.1099, 0.6562, 0.658], ["Ti", 0.3345, 0.8056, 0.887], ["Ti", 0.3972, 0.9102, 0.1417], ["O", 0.0699, 0.3685, 0.3724]]}, "structure_after_r2scan": {"lattice_angstrom": [[12.042, 0.182, 0.043], [0.182, 11.833, -0.107], [0.043, -0.107, 11.629]], "sites_fractional": [["Si", 0.9607, 0.8102, 0.9315], ["O", 0.1233, 0.9129, 0.3562], ["O", 0.5853, 0.1804, 0.9769], ["Ti", 0.3786, 0.4328, 0.3003], ["O", 0.5897, 0.1779, 0.705], ["O", 0.124, 0.2595, 0.1532], ["O", 0.5382, 0.1915, 0.1834], ["O", 0.9532, 0.3228, 0.884], ["O", 0.1684, 0.0582, 0.964], ["O", 0.4817, 0.8081, 0.8475], ["O", 0.118, 0.5101, 0.818], ["O", 0.6887, 0.3479, 0.5627], ["O", 0.0248, 0.1181, 0.8016], ["O", 0.9505, 0.1432, 0.0179], ["Ti", 0.8117, 0.2828, 0.4913], ["Si", 0.1945, 0.5994, 0.7507], ["Ti", 0.5908, 0.3446, 0.6765], ["O", 0.1535, 0.977, 0.6519], ["Si", 0.7551, 0.6423, 0.2385], ["Ti", 0.896, 0.0282, 0.1042], ["O", 0.3551, 0.7969, 0.6249], ["Ti", 0.0853, 0.2829, 0.5022], ["Ti", 0.1233, 0.9992, 0.821], ["O", 0.655, 0.5621, 0.2005], ["O", 0.2812, 0.931, 0.8139], ["O", 0.9455, 0.2752, 0.5626], ["O", 0.1344, 0.1433, 0.4571], ["Ti", 0.5241, 0.6536, 0.2127], ["O", 0.2949, 0.5289, 0.6849], ["O", 0.4445, 0.3091, 0.6232], ["O", 0.0313, 0.7268, 0.4627], ["O", 0.2667, 0.7258, 0.3895], ["Ti", 0.6045, 0.0622, 0.1115], ["Ti", 0.576, 0.8855, 0.7579], ["O", 0.8955, 0.7159, 0.6457], ["Ti", 0.3144, 0.9542, 0.6531], ["O", 0.6415, 0.9984, 0.835], ["O", 0.9987, 0.5193, 0.2532], ["O", 0.8134, 0.6067, 0.3585], ["Ti", 0.9205, 0.499, 0.3867], ["Si", 0.8028, 0.7219, 0.7479], ["O", 0.9662, 0.9935, 0.5049], ["Si", 0.9365, 0.1864, 0.8851], ["Ti", 0.6776, 0.4899, 0.8344], ["Ti", 0.4469, 0.1359, 0.3056], ["Ti", 0.8541, 0.0119, 0.4043], ["O", 0.6888, 0.7884, 0.7085], ["Ti", 0.1115, 0.4002, 0.2182], ["O", 0.4642, 0.8052, 0.2293], ["O", 0.7452, 0.9094, 0.4153], ["Ti", 0.075, 0.4076, 0.9182], ["Ti", 0.3672, 0.8067, 0.4733], ["Ti", 0.4659, 0.1333, 0.6101], ["Ti", 0.1174, 0.9983, 0.4914], ["O", 0.8144, 0.1518, 0.8425], ["O", 0.086, 0.7161, 0.202], ["O", 0.7492, 0.0389, 0.0812], ["O", 0.9349, 0.893, 0.042], ["O", 0.8394, 0.3728, 0.3733], ["O", 0.1811, 0.299, 0.9216], ["O", 0.4861, 0.1179, 0.4575], ["O", 0.5707, 0.4929, 0.7285], ["O", 0.3551, 0.0326, 0.2391], ["O", 0.454, 0.5716, 0.312], ["O", 0.0513, 0.8749, 0.8535], ["O", 0.8519, 0.6572, 0.1435], ["O", 0.2973, 0.9461, 0.4881], ["O", 0.3833, 0.2755, 0.3125], ["Ti", 0.319, 0.4053, 0.5943], ["O", 0.972, 0.5324, 0.5321], ["O", 0.2513, 0.6876, 0.8393], ["O", 0.7813, 0.1443, 0.4385], ["O", 0.066, 0.4761, 0.0627], ["O", 0.7782, 0.5946, 0.7902], ["O", 0.6722, 0.7561, 0.2547], ["O", 0.3361, 0.4516, 0.4518], ["O", 0.3131, 0.8429, 0.0378], ["O", 0.4873, 0.4049, 0.1516], ["O", 0.6262, 0.505, 0.9794], ["O", 0.4485, 0.3923, 0.9509], ["O", 0.5092, 0.9652, 0.0495], ["O", 0.248, 0.4563, 0.2266], ["O", 0.5829, 0.0063, 0.2641], ["Ti", 0.198, 0.1918, 0.0295], ["Ti", 0.6661, 0.15, 0.8411], ["O", 0.5183, 0.8286, 0.4486], ["O", 0.9099, 0.0272, 0.2593], ["O", 0.487, 0.9751, 0.6611], ["O", 0.0094, 0.6898, 0.9743], ["Ti", 0.1265, 0.7631, 0.3471], ["O", 0.3274, 0.1142, 0.6527], ["Ti", 0.6164, 0.8764, 0.3458], ["Ti", 0.4713, 0.2705, 0.0504], ["Ti", 0.0009, 0.6261, 0.1176], ["Si", 0.5043, 0.4864, 0.0367], ["O", 0.6856, 0.3349, 0.809], ["O", 0.3475, 0.1943, 0.0507], ["O", 0.1891, 0.3351, 0.5996], ["O", 0.8503, 0.7942, 0.856], ["Si", 0.0021, 0.6589, 0.5791], ["O", 0.4585, 0.6114, 0.0742], ["O", 0.1111, 0.6605, 0.6603], ["Ti", 0.3348, 0.805, 0.8878], ["Ti", 0.4006, 0.9137, 0.1427], ["O", 0.0749, 0.3658, 0.3724]]}, "run_times": ["r²SCAN and HSE06 on the channel's crystal in our DFT code (8 atoms): 8 s on 16 vCPUs (Intel Xeon).", "melt and quench of the insulator on the channel with PET-MAD, 10 runs (285 atoms): 580 to 1,775 s each on 16 vCPUs (AMD EPYC, Intel Xeon).", "r²SCAN relaxation of the stack in our DFT code, 10 runs (381 atoms): 153 to 373 s each on 16 vCPUs (AMD EPYC, Intel Xeon).", "melt, quench and vibrations of the glass with PET-MAD, on its energy's gradient, 6 runs (105 atoms): 3,309 to 5,382 s each on 4 vCPUs (AMD EPYC, Intel Xeon).", "r²SCAN relaxation of the glass in our DFT code, 6 runs (105 atoms): 160 to 700 s each on 16 vCPUs (AMD EPYC).", "levels of the glass in our DFT code, once with HSE06 and twice with dielectric-dependent PBE0, 6 runs (105 atoms): 289 to 649 s each on 16 vCPUs (AMD EPYC, Intel Xeon)."]}